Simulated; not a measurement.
{"material": "amorphous SiO₂/largely crystalline HfO₂ with an oxide layer of 75% Eu and 25% Pr", "family": "dipole layers between amorphous silica and largely crystalline hafnia", "design": {"dopant": "Eu", "codopant": "Pr", "share": 25}, "added_cations_1e14_per_cm2": {"Eu": 5.44, "Pr": 1.81}, "method": "Learned potentials made this structure. NEP89 quenched the two films, and PET-MAD relaxed them, and then, with every mass set to 25 u, melted the middle of the stack at 5000 K, held it at 3200 K for 4.5 ps, cooled it to 1400 K in 9 ps and then to 100 K, and relaxed it. r²SCAN in VASP at 420 eV (PAW, Γ point, dipole correction) then relaxed it for up to 12 steps, towards 0.12 eV/Å. Atoms tagged 0 stayed where the potentials put them, and those tagged 2 moved as one body. A threshold shift is the vacuum step of a blank, which is the same stack with a layer of HfO₂, less this stack's. The learned potential is poor for open 4f shells, so it melted Y in place of Eu, and only the DFT relaxation tells the two apart. There Eu is trivalent, with its 4f electrons held in the core, so their levels are left out of the gap. The learned potential is poor for open 4f shells, so it melted La in place of Pr, and only the DFT relaxation tells the two apart. There Pr is trivalent, with its 4f electrons held in the core, so their levels are left out of the gap. Our DFT code has no PAW file of Eu, Gd or Yb with 4f in the core, so VASP calculated these cells. The undoped ones are our DFT code's.", "check_against_measurements": "This method missed its check: for six elements, differences between mean shifts were 0.32 V off, where 0.25 was allowed and predicting no change gives 0.44. That supports a large change's direction, and not its size. The other quantities are unchecked. No measured shift was compared for Eu. No measured shift was compared for Pr.", "limits": "There is no silicon channel, gate metal or fixed charge, and the layer was put at the interface by hand. The potentials have no explicit long-range electrostatics. PET-MAD's energies favour large dipoles more than r²SCAN's do, so it probably exaggerates differences between layers. The slab's free faces can set its gap. The melt's height is fixed by an assumed volume for each oxide, which the added thickness mostly repeats.", "note": "This is one small glass. Its step scatters from glass to glass by 0.6 to 1.2 V, depending on the layer, so only the mean of many is a prediction. A state's shares are of its weight inside VASP's PAW spheres, and another division would give other shares.", "caution": "Some of these results are doubtful; see the notes after them.", "zero_of_the_shifts": "The blank only adds HfO₂ to HfO₂, which should shift nothing, yet its vacuum step lies 0.26 ± 0.05 V from that of the stack with no layer, for an unknown cause. So the zero of these shifts is unsure by about that much, and those from the blank were mostly more negative than the measured ones.", "threshold_shift_of_all_cells_V": {"mean": -0.383, "standard_error": 0.066, "cells": 128, "mean_from_the_stack_with_no_layer": -0.118}, "r2SCAN": {"vacuum_step_hafnia_less_silica_eV": -1.12, "slab_gap_eV": 3.851, "highest_filled_state_shares": {"O": 0.95, "Si": 0.0, "Hf": 0.05, "Eu": 0.0, "Pr": 0.0}, "lowest_empty_state_shares": {"O": 0.18, "Si": 0.0, "Hf": 0.66, "Eu": 0.15, "Pr": 0.01}, "threshold_shift_V": -0.439, "largest_force_left_eV_per_angstrom": 0.115, "dopants": {"Eu": {"effective_coordination_number": 5.41, "oxygen_bond_angstrom": 2.319, "share_of_its_oxygens_on_Si": 0.3, "share_of_its_oxygens_on_Hf": 0.78}, "Pr": {"effective_coordination_number": 4.44, "oxygen_bond_angstrom": 2.402, "share_of_its_oxygens_on_Si": 0.44, "share_of_its_oxygens_on_Hf": 0.44}}, "Si_O_Si_bridges": 41, "oxygens_on_one_Si": 14, "O_O_bonds": 0}, "structure_from_the_learned_potentials": {"cell_angstrom": [10.5, 10.5, 29.0], "elements": "O O Si O O O O Si Si O O Si O O O Si O O Si Si Si O O Si O O O Si O O Si Si O O O O O Si Si O O O Si Si O O Si O O Si O O O O O O O O O Si O Si Si O O O O Si Si O O Si O Hf O Hf O Hf Hf O O Hf Hf O O O O Hf O O O O O O O Hf O Hf O Hf O Hf O O Hf O O Hf O O O Hf O Hf O O O O O Hf O O O Hf O O O O Hf Hf O Hf Hf Hf O O O Hf O O O O O Hf Eu Eu O O O Pr Eu O O O Eu O Eu O O Eu Pr O O O", "tags": "01110100010100111001001000001100110001001010111011101010000110101111011111221112112122221122211211111212211122222222111112111212122112122221122211111111111111111111", "positions_angstrom": [[2.293, 9.936, 6.992], [8.074, 0.595, 9.395], [5.744, 8.971, 10.83], [2.703, 5.56, 10.538], [10.026, 10.475, 7.198], [8.946, 7.648, 11.553], [7.614, 9.796, 5.889], [3.198, 8.731, 6.398], [0.568, 2.601, 8.466], [3.915, 2.385, 19.252], [9.346, 1.275, 5.101], [1.709, 1.844, 12.801], [1.461, 1.271, 8.473], [9.196, 4.045, 5.232], [2.844, 5.264, 15.106], [6.721, 6.451, 9.498], [8.342, 8.281, 14.074], [6.15, 9.936, 8.045], [1.002, 10.329, 7.892], [3.591, 5.453, 16.497], [3.392, 6.002, 7.274], [3.493, 7.612, 7.551], [5.237, 5.65, 16.245], [0.441, 7.893, 5.598], [5.853, 1.203, 6.083], [0.282, 7.858, 7.24], [1.754, 5.787, 7.341], [6.083, 5.442, 6.54], [8.192, 5.851, 9.874], [5.777, 0.054, 10.481], [0.398, 6.431, 8.05], [9.341, 2.633, 6.022], [5.678, 5.758, 10.54], [4.002, 3.24, 10.49], [2.081, 8.043, 5.326], [0.166, 2.857, 6.924], [4.703, 9.292, 5.916], [3.052, 4.263, 9.612], [6.062, 10.117, 6.428], [10.09, 9.16, 5.017], [4.458, 6.761, 12.698], [6.029, 2.026, 8.544], [5.605, 5.774, 12.161], [9.2, 10.286, 5.792], [1.016, 9.554, 9.322], [1.604, 3.689, 9.115], [0.964, 10.146, 10.864], [9.614, 5.577, 7.454], [9.959, 0.209, 11.095], [4.361, 2.994, 12.089], [9.85, 2.462, 9.527], [6.267, 6.156, 7.983], [4.208, 8.54, 10.835], [4.55, 5.86, 6.073], [1.847, 0.927, 11.456], [10.116, 6.56, 5.086], [7.469, 5.895, 5.767], [5.995, 3.833, 6.544], [8.076, 2.392, 7.001], [6.496, 0.578, 9.144], [2.164, 1.043, 14.125], [9.087, 5.544, 5.878], [9.031, 1.372, 10.441], [3.85, 4.76, 8.244], [1.432, 8.841, 11.648], [10.019, 5.271, 11.864], [6.63, 8.034, 9.822], [9.493, 6.328, 10.76], [6.465, 2.39, 7.026], [5.323, 4.245, 12.605], [0.202, 6.616, 9.648], [7.781, 7.779, 12.69], [0.737, 4.931, 18.074], [9.837, 5.349, 16.635], [4.583, 0.459, 21.974], [8.075, 1.721, 23.553], [2.813, 3.14, 12.723], [8.079, 3.41, 19.555], [2.727, 7.354, 11.394], [6.321, 2.872, 23.982], [4.854, 9.209, 18.26], [1.478, 8.329, 17.199], [9.821, 4.306, 22.45], [9.846, 4.151, 20.289], [4.582, 5.709, 21.968], [9.828, 0.43, 23.927], [1.072, 0.464, 21.969], [4.577, 6.968, 23.55], [7.08, 6.227, 12.77], [5.442, 8.531, 15.456], [9.83, 8.121, 23.98], [8.078, 8.437, 22.166], [4.58, 8.436, 22.161], [4.92, 6.528, 19.011], [3.405, 4.393, 17.656], [4.576, 1.721, 23.553], [6.398, 4.197, 20.328], [4.501, 8.262, 19.964], [8.65, 3.786, 17.575], [4.545, 4.356, 19.434], [2.917, 9.486, 20.384], [1.072, 1.721, 23.551], [0.031, 7.214, 16.339], [1.072, 3.188, 22.16], [1.074, 6.972, 23.546], [1.47, 7.633, 19.125], [1.966, 6.849, 13.153], [5.608, 7.67, 17.172], [6.332, 0.43, 23.924], [4.575, 3.183, 22.158], [2.824, 5.679, 23.912], [9.828, 9.558, 22.453], [8.071, 5.714, 21.969], [2.823, 4.302, 22.447], [8.072, 3.187, 22.162], [1.066, 5.712, 21.966], [10.139, 4.606, 14.892], [2.206, 10.141, 17.919], [7.749, 1.567, 18.962], [6.857, 4.297, 16.421], [1.166, 1.934, 16.742], [2.825, 8.119, 23.978], [7.09, 3.043, 14.956], [1.068, 10.102, 19.653], [9.342, 6.666, 19.512], [6.326, 5.679, 23.926], [6.343, 8.889, 20.397], [6.325, 8.12, 23.983], [2.531, 0.641, 16.022], [6.331, 9.554, 22.455], [8.083, 0.463, 21.971], [0.671, 5.896, 19.838], [8.24, 8.226, 19.824], [6.324, 4.306, 22.452], [7.427, 8.244, 17.951], [9.823, 2.873, 23.98], [2.825, 0.43, 23.92], [8.077, 6.969, 23.554], [2.824, 2.87, 23.978], [10.254, 9.572, 17.58], [9.742, 9.412, 20.298], [1.077, 8.438, 22.156], [9.822, 5.68, 23.922], [2.828, 9.554, 22.453], [3.493, 7.56, 14.551], [8.698, 8.592, 16.124], [0.357, 2.715, 12.982], [5.974, 3.446, 17.968], [5.048, 1.715, 12.764], [8.597, 3.705, 13.035], [9.489, 1.179, 17.413], [3.284, 7.066, 16.838], [2.63, 4.608, 20.211], [8.199, 2.108, 11.598], [5.421, 1.192, 18.327], [8.03, 0.246, 16.027], [1.316, 4.81, 13.448], [4.509, 1.074, 16.285], [2.265, 9.166, 15.496], [1.783, 2.978, 18.652], [6.177, 0.716, 14.511], [0.401, 1.389, 19.267], [6.551, 8.811, 12.27], [7.922, 6.036, 16.366]]}, "structure_after_r2SCAN": {"cell_angstrom": [10.5, 10.5, 29.0], "elements": "O O Si O O O O Si Si O O Si O O O Si O O Si Si Si O O Si O O O Si O O Si Si O O O O O Si Si O O O Si Si O O Si O O Si O O O O O O O O O Si O Si Si O O O O Si Si O O Si O Hf O Hf O Hf Hf O O Hf Hf O O O O Hf O O O O O O O Hf O Hf O Hf O Hf O O Hf O O Hf O O O Hf O Hf O O O O O Hf O O O Hf O O O O Hf Hf O Hf Hf Hf O O O Hf O O O O O Hf Eu Eu O O O Pr Eu O O O Eu O Eu O O Eu Pr O O O", "tags": "01110100010100111001001000001100110001001010111011101010000110101111011111221112112122221122211211111212211122222222111112111212122112122221122211111111111111111111", "positions_angstrom": [[2.293, 9.936, 6.992], [8.064, 0.573, 9.369], [5.675, 8.957, 10.83], [2.683, 5.531, 10.5], [10.026, 10.475, 7.198], [8.869, 7.583, 11.537], [7.614, 9.796, 5.889], [3.198, 8.731, 6.398], [0.568, 2.601, 8.466], [3.623, 2.284, 19.222], [9.346, 1.275, 5.101], [1.623, 1.739, 12.784], [1.461, 1.271, 8.473], [9.196, 4.045, 5.232], [2.647, 5.187, 15.06], [6.665, 6.427, 9.502], [8.265, 8.147, 14.054], [6.15, 9.936, 8.045], [1.002, 10.329, 7.892], [3.348, 5.35, 16.48], [3.392, 6.002, 7.274], [3.493, 7.612, 7.551], [4.994, 5.568, 16.267], [0.441, 7.893, 5.598], [5.853, 1.203, 6.083], [0.282, 7.858, 7.24], [1.754, 5.787, 7.341], [6.083, 5.442, 6.54], [8.135, 5.82, 9.826], [5.752, 0.032, 10.471], [0.398, 6.431, 8.05], [9.341, 2.633, 6.022], [5.613, 5.694, 10.505], [3.944, 3.183, 10.47], [2.081, 8.043, 5.326], [0.166, 2.857, 6.924], [4.703, 9.292, 5.916], [3.041, 4.234, 9.587], [6.062, 10.117, 6.428], [10.09, 9.16, 5.017], [4.344, 6.711, 12.631], [6.029, 2.026, 8.544], [5.491, 5.711, 12.12], [9.2, 10.286, 5.792], [1.019, 9.526, 9.304], [1.589, 3.695, 9.095], [0.931, 10.105, 10.845], [9.614, 5.577, 7.454], [9.934, 0.192, 11.057], [4.271, 2.907, 12.069], [9.844, 2.449, 9.512], [6.267, 6.156, 7.983], [4.134, 8.54, 10.833], [4.55, 5.86, 6.073], [1.834, 0.866, 11.427], [10.116, 6.56, 5.086], [7.469, 5.895, 5.767], [5.995, 3.833, 6.544], [8.076, 2.392, 7.001], [6.484, 0.575, 9.148], [2.054, 0.926, 14.111], [9.087, 5.544, 5.878], [9.01, 1.363, 10.414], [3.85, 4.76, 8.244], [1.376, 8.804, 11.646], [9.855, 5.153, 11.817], [6.551, 8.004, 9.831], [9.417, 6.268, 10.732], [6.465, 2.39, 7.026], [5.202, 4.187, 12.586], [0.168, 6.59, 9.658], [7.692, 7.696, 12.664], [0.412, 4.726, 18.062], [9.615, 5.143, 16.562], [4.132, 0.264, 21.943], [7.624, 1.526, 23.522], [2.723, 3.035, 12.7], [7.648, 3.324, 19.474], [2.653, 7.322, 11.32], [5.87, 2.677, 23.951], [4.449, 9.076, 18.271], [1.192, 8.171, 17.179], [9.37, 4.112, 22.42], [9.413, 3.987, 20.259], [4.132, 5.514, 21.937], [9.377, 0.235, 23.896], [0.621, 0.269, 21.938], [4.126, 6.773, 23.519], [6.972, 6.147, 12.733], [5.228, 8.477, 15.494], [9.38, 7.927, 23.949], [7.628, 8.242, 22.136], [4.129, 8.241, 22.13], [4.518, 6.401, 19.039], [3.118, 4.281, 17.624], [4.125, 1.526, 23.522], [5.977, 4.056, 20.34], [4.051, 8.119, 19.959], [8.372, 3.622, 17.505], [4.173, 4.27, 19.425], [2.448, 9.286, 20.37], [0.622, 1.527, 23.521], [-0.207, 7.005, 16.346], [0.621, 2.993, 22.129], [0.624, 6.777, 23.516], [1.128, 7.407, 19.079], [1.825, 6.76, 13.016], [5.227, 7.583, 17.204], [5.881, 0.236, 23.894], [4.124, 2.988, 22.127], [2.374, 5.484, 23.881], [9.377, 9.364, 22.422], [7.62, 5.519, 21.938], [2.373, 4.107, 22.417], [7.622, 2.992, 22.131], [0.616, 5.517, 21.936], [9.951, 4.445, 14.812], [1.864, 9.992, 17.907], [7.403, 1.463, 18.966], [6.612, 4.188, 16.386], [0.86, 1.759, 16.683], [2.374, 7.924, 23.947], [6.879, 2.909, 14.948], [0.605, 9.86, 19.583], [8.982, 6.478, 19.492], [5.875, 5.484, 23.895], [5.902, 8.74, 20.384], [5.874, 7.926, 23.952], [2.242, 0.482, 16.02], [5.88, 9.359, 22.425], [7.632, 0.269, 21.94], [0.296, 5.695, 19.806], [7.8, 7.951, 19.906], [5.873, 4.111, 22.421], [7.027, 7.978, 18.025], [9.372, 2.678, 23.949], [2.374, 0.235, 23.889], [7.626, 6.774, 23.523], [2.373, 2.676, 23.947], [9.955, 9.371, 17.618], [9.284, 9.173, 20.274], [0.627, 8.244, 22.125], [9.371, 5.485, 23.891], [2.378, 9.36, 22.422], [3.264, 7.489, 14.501], [8.365, 8.35, 16.172], [0.243, 2.562, 12.94], [5.759, 3.425, 17.993], [4.946, 1.625, 12.729], [8.447, 3.62, 13.05], [9.135, 1.076, 17.37], [3.004, 6.957, 16.828], [2.244, 4.455, 20.203], [8.131, 2.095, 11.535], [5.135, 0.991, 18.383], [7.66, 0.054, 16.059], [1.171, 4.699, 13.346], [4.222, 0.91, 16.296], [1.946, 9.042, 15.489], [1.459, 2.756, 18.665], [5.882, 0.589, 14.587], [0.019, 1.166, 19.254], [6.472, 8.753, 12.27], [7.739, 5.854, 16.271]]}, "notes_on_the_results": {"known_limit": "Where our DFT code holds a lanthanide's 4f shell in the core, it uses pslibrary's PAW files with an added f projector. That projector was set by agreement with VASP, so a repeat in VASP isn't wholly independent. "}, "run_times": ["melt and quench of 2 cells with the learned potential PET-MAD, 64 runs (164 atoms): 2,054 to 5,279 s each on 4 vCPUs (AMD EPYC, Intel Xeon).", "r²SCAN relaxation in VASP, 128 runs (164 atoms): 1,186 to 5,922 s each on 16 vCPUs (AMD EPYC, Intel Xeon).", "HSE06 single point in VASP, 4 runs (164 atoms): 1,214 to 2,394 s each on 16 vCPUs (AMD EPYC)."]}